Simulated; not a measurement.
{"formula": "SrCu2Ga", "space_group": "P6_3/mmc", "property": "Bader charges", "method": {"name": "r²SCAN, with Bader's analysis of the density", "program": "our DFT code", "known_error": "In our tests on over 100 crystals, our DFT code's and VASP's mean charges of an element differed by 0.01 e in the median, and by about 0.3 e at most, in perchlorates, where our DFT code's match a calculation with all the electrons."}, "notes": ["A Bader charge is not an oxidation state: in a salt it's usually smaller, and in an alloy it also counts how the atoms share the space.", "Our own script averages the atoms' charges, and gives any maximum of the density on a bond between two like atoms of a non-metal or metalloid to those atoms.", "Electrons between the atoms, as in an electride, count as an atom's unless the density has a maximum there."], "structure": {"cell": {"a": 4.237, "c": 10.663}, "sites": [["Sr", "2c", "1/3", "2/3", 0.25], ["Cu", "4f", "1/3", "2/3", 0.5324], ["Ga", "2a", 0, 0, 0]], "relaxed_in": "r²SCAN", "starting_structure": "a calculated one from the Alexandria database"}, "values": {"mean_charges_e": {"Sr": 1.35, "Cu": -0.51, "Ga": -0.33}, "mean_basin_volumes_Å3": {"Sr": 21.5, "Cu": 19.3, "Ga": 22.8}}, "ground_state": {"method": "r²SCAN", "program": "our DFT code", "energy_above_hull_meV_per_atom": 0, "magnetic_order": "none"}, "run_times": {"this_property": ["Our DFT code, r²SCAN single point with Bader charges (8 atoms, 720 k-points): 28 s on 4 vCPUs (AMD EPYC)."]}}